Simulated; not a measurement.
{"formula": "ZrAgAu", "space_group": "Imm2", "property": "Bader charges", "method": {"name": "r²SCAN, with Bader's analysis of the density", "program": "our DFT code", "known_error": "In our tests on over 100 crystals, our DFT code's and VASP's mean charges of an element differed by 0.01 e in the median, and by about 0.3 e at most, in perchlorates, where our DFT code's match a calculation with all the electrons."}, "notes": ["A Bader charge is not an oxidation state: in a salt it's usually smaller, and in an alloy it also counts how the atoms share the space.", "Our own script averages the atoms' charges, and gives any maximum of the density on a bond between two like atoms of a non-metal or metalloid to those atoms.", "Electrons between the atoms, as in an electride, count as an atom's unless the density has a maximum there.", "The values leave out spin–orbit coupling."], "values": {"mean_charges_e": {"Zr": 1.56, "Ag": -0.48, "Au": -1.08}, "mean_basin_volumes_Å3": {"Zr": 14.5, "Ag": 18.9, "Au": 22.6}}, "structure": {"cell": {"a": 3.243, "b": 3.913, "c": 8.832}, "sites": [["Zr", "2a", 0, 0, 0], ["Ag", "2a", 0, 0, 0.3275], ["Au", "2a", 0, 0, 0.6651]], "relaxed_in": "r²SCAN", "starting_structure": "a calculated one from the Alexandria database"}, "ground_state": {"method": "r²SCAN", "program": "our DFT code", "energy_above_hull_meV_per_atom": 40, "magnetic_order": "none"}, "run_times": {"this_property": ["Our DFT code, r²SCAN single point with Bader charges (3 atoms, 3,840 k-points): 35 s on 4 vCPUs (AMD EPYC)."]}}